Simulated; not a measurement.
{"formula": "Ag3CoF6", "space_group": "P2_1/c", "property": "effective masses", "method": {"name": "r²SCAN+U without spin–orbit coupling or phonons, as the bare bands' conductivity masses, averaged over each edge's carriers at 300 K", "program": "The DFT code and BoltzTraP2 26.3.1"}, "notes": ["A carrier's mass is the harmonic mean over directions.", "The distance to the next band is the least at one k-point, among the states within 0.1 eV of the edge.", "The moments are held in their order, which a real crystal may have lost at 300 K. Another order, even of nearly the same energy, can halve or double a heavy mass.", "Values are capped at 50 mₑ. A heavier mass is only rough, and the interpolation's noise can make it far too light.", "These masses can depend strongly on the U, and with the same U two codes differed by a quarter in one of our tests. Real carriers in such a crystal may hop as small polarons, which are left out.", "Coordinates of k are in the reciprocal axes of the conventional cell.", "The remaining notes are on the crystal's structure and ground state.", "In our tests on five chlorides and bromides, the gap in r²SCAN with a U was up to 1.5 eV too narrow. We have tested no fluoride, whose gap may be several eV too narrow.", "r²SCAN+U can choose the wrong magnetic order, or give one to a crystal that really has none."], "caution": "Some of these results are doubtful; see the notes after them.", "values": {"electron_mass_mₑ": "over 50", "electron_masses_by_direction_mₑ": {"along a": 50, "along b": "over 50", "normal to the ab plane": "over 50"}, "electron_density_of_states_mass_mₑ": 24, "effective_density_of_conduction_states_at_300_K_per_cm3": 2.9e+21, "conduction_bottom_at": "zone-boundary point k = (0.5, 0, 0)", "distance_to_the_next_conduction_band_of_its_spin_eV": 0.02, "hole_mass_mₑ": 14, "hole_masses_by_direction_mₑ": {"at 15° from [101]": 10, "at 16° from [10−1]": 16, "along b": 17}, "hole_density_of_states_mass_mₑ": 15, "effective_density_of_valence_states_at_300_K_per_cm3": 1.4e+21, "valence_top_at": "zone-boundary point k = (0, 0.5, 0)", "distance_to_the_next_valence_band_of_its_spin_eV": 0.0}, "structure": {"cell": {"a": 5.738, "b": 6.019, "c": 9.351, "beta": 122.15}, "sites": [["Ag", "2a", 0, 0, 0], ["Ag", "4e", 0.2105, 0.0744, 0.7453], ["Co", "2d", 0.5, 0, 0.5], ["F", "4e", 0.1661, 0.1605, 0.4464], ["F", "4e", 0.2959, 0.7355, 0.436], ["F", "4e", 0.4027, 0.0499, 0.2685]], "relaxed_in": "r²SCAN+U (U = 2.3 eV on Co)", "starting_structure": "a calculated one from the Alexandria database"}, "ground_state": {"method": "r²SCAN+U", "program": "dft", "energy_above_hull_meV_per_atom": 0, "magnetic_order": "antiferromagnetic"}, "notes_on_the_results": {"notes": ["Electrons, whose edge lies at the zone-boundary point k = (0.5, 0, 0): 49.9 mₑ along a, 62 along b and 220 normal to the ab plane, with a harmonic mean of 74. Their density-of-states mass, with all bands and valleys, is 23.9 mₑ. At the edge's own wavevector, the next band of its spin lies 0.05 eV higher. Among the states within 0.1 eV of the edge, that vertical distance falls to about 0.02 eV.", "HSE06 puts the conduction bottom at zone-boundary point k = (0.5, 0, −0.5), so the electrons' masses may differ from these.", "The gap of these bands, 1.13 eV, is well under HSE06's, 2.55, but HSE06 can overstate the gaps of such compounds, so either may be the nearer."], "on_the_method": {"known_error": "We have no test on magnets or on bands as narrow as its electrons' and holes', whose masses depend strongly on the functional and the U, and whose real carriers often hop as small polarons."}}, "run_times": {"this_property": ["r²SCAN+U single point with band energies, 5 runs (20 atoms, 150 k-points, spin-polarised): from 52 s (bands at 80 k-points) to 1.9 min (bands at 320 k-points) on 16 vCPUs (AMD EPYC), summing to 6.5 min.", "BoltzTraP2, band interpolation and Boltzmann transport (20 atoms, 24 bands, 442 irreducible k-points): 14 s on 4 vCPUs (AMD EPYC).", "Together these used 1.8 vCPU-hours."]}}